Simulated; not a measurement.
{"formula": "NiTi2O5", "space_group": "C2/c", "property": "electronic permittivity and Born charges", "method": {"name": "HSE06 perturbation theory, with the ions held, on the structure from r²SCAN+U (U = 2.4 eV on Ni and 1.4 eV on Ti), in its magnetic order", "program": "dft", "known_error": "In our tests of HSE06 on 15 magnetic insulators, beside four in which it gave no value or didn't finish, the electronic permittivity was typically 6% from the measured one, and no crystal's mean error was much over 10%, except in two compounds of Eu, whose values were 20 and 51% too high."}, "notes": ["The indices and the reflectance, at normal incidence, hold well below the gap and above the vibrations, and the polarisability is by Clausius and Mossotti's relation. A single permittivity is a mean over directions, and the single index and the reflectance follow from the mean electronic permittivity. The principal indices are listed lowest first, and the birefringence is their spread.", "Tensors have x along a and y in the plane of a and b, and a Born tensor is that of the atom at its site's listed position, with a row for each direction of the field. An element's sites are numbered in the structure's order.", "The structure's stability wasn't tested in HSE06.", "The remaining notes are on the crystal's structure and ground state.", "In our tests on oxides of divalent Mn or Ni, the gap in r²SCAN with a U was mostly too narrow, by up to 1.8 eV.", "r²SCAN+U can choose the wrong magnetic order, or give one to a crystal that really has none."], "values": {"electronic_permittivity": 5.25, "refractive_index": 2.29, "principal_refractive_indices": [2.254, 2.262, 2.356], "birefringence": 0.102, "reflectance_below_the_gap": 0.154, "electronic_polarisability_Å3_per_formula_unit": 11.7, "electronic_permittivity_tensor": [[5.54, 0, -0.06], [0, 5.08, 0], [-0.06, 0, 5.13]], "born_charges_e": [{"site": "Ni", "mean": 2.2, "tensor": [[1.99, -0.25, 0.08], [-0.18, 2.62, 0.29], [0.22, 0.02, 1.99]]}, {"site": "Ti", "mean": 5.53, "tensor": [[6.05, 0.56, -0.18], [-0.16, 5.04, -0.46], [-0.25, 0.72, 5.49]]}, {"site": "O1", "mean": -2.48, "tensor": [[-2.98, 0, 0.51], [0, -2.54, 0], [0.58, 0, -1.92]]}, {"site": "O2", "mean": -2.72, "tensor": [[-2.29, -0.33, 0.72], [-0.31, -1.92, 0.37], [0.63, 0.14, -3.95]]}, {"site": "O3", "mean": -2.67, "tensor": [[-3.27, 1.66, -0.84], [1.51, -3.16, 0.19], [-0.78, 0.12, -1.57]]}]}, "structure": {"cell": {"a": 10.058, "b": 5.075, "c": 7.018, "beta": 110.77}, "sites": [["Ni", "4a", 0, 0, 0], ["Ti", "8f", 0.1339, 0.4853, 0.2213], ["O", "4e", 0, 0.2134, 0.25], ["O", "8f", 0.0857, 0.3525, 0.945], ["O", "8f", 0.1933, 0.1705, 0.6623]], "relaxed_in": "r²SCAN+U (U = 2.4 eV on Ni and 1.4 eV on Ti)", "starting_structure": "a calculated one from the Open Quantum Materials Database"}, "ground_state": {"method": "r²SCAN+U", "program": "dft", "energy_above_hull_meV_per_atom": 18, "magnetic_order": "antiferromagnetic"}, "run_times": {"this_property": ["HSE06 single point (32 atoms, 12 k-points, spin-polarised): 38 s on 16 vCPUs (AMD EPYC).", "HSE06 DFPT permittivity and Born charges with their ground state (32 atoms, 12 k-points, spin-polarised): 15 min on 32 vCPUs (AMD EPYC).", "Together these used 8.2 vCPU-hours."]}}